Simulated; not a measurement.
{"formula": "Na3Mg2RuO6", "space_group": "C2/m", "property": "refractive index and optical absorption", "method": {"name": "r²SCAN by independent particles, moved to HSE06's gap, without excitons, local fields, phonons or spin–orbit coupling", "program": "dft", "known_error": "We have no test on magnets, and in our tests on 54 other crystals with direct gaps over 1.2 eV, it missed the refractive index measured below the gap by 3% on average."}, "notes": ["In a magnet one shift for all transitions is crude, and those within an ion's own shell, which colour many such crystals, are missing.", "The onsets share the error of HSE06's gap. In our one test on a magnet of a 4d or 5d metal HSE06's gap was about 2 eV wider than the measured one, and in 44 magnetic insulators of 3d metals it missed by 0.7 eV on average.", "The remaining notes are on the crystal's structure and ground state.", "A non-collinear magnetic order, of which none was calculated, may be lower.", "r²SCAN can choose the wrong magnetic order, or give one to a crystal that really has none."], "caution": "The crystal's structure or ground state is in some doubt; see the notes after the results.", "structure": {"cell": {"a": 5.264, "b": 9.114, "c": 5.605, "beta": 108.34}, "sites": [["Na", "2a", 0, 0, 0], ["Na", "4g", 0, 0.3305, 0], ["Mg", "4h", 0, 0.1665, 0.5], ["Ru", "2d", 0, 0.5, 0.5], ["O", "4i", 0.2524, 0, 0.702], ["O", "8j", 0.2256, 0.342, 0.7032]], "relaxed_in": "r²SCAN", "starting_structure": "a calculated one, made by putting other elements into a structure from the Materials Project or the Crystallography Open Database and relaxing it with the learned potential PET-OMat"}, "values": {"refractive_index_at_long_wavelengths": 2.03, "electronic_permittivity": 4.12, "refractive_index_at_589_nm": 2.14, "refractive_index_at_589_nm_by_polarisation": {"perpendicular to the ab plane": 2.02, "along a": 2.18, "along b": 2.21}, "birefringence_at_long_wavelengths": 0.138, "birefringence_at_589_nm": 0.186, "abbe_number": 10, "onset_of_direct_absorption_at_1_per_μm_eV": 3.01, "onset_above_band_gap_eV": 0.11, "onset_of_direct_absorption_at_10_per_μm_eV": 3.22, "direct_absorption_at_589_nm_per_μm": 0, "efficiency_of_an_ideal_solar_cell_0.5_μm_thick_by_direct_absorption_percent": 4.0}, "ground_state": {"method": "r²SCAN", "program": "dft", "energy_above_hull_meV_per_atom": 0, "magnetic_order": "antiferromagnetic"}, "notes_on_the_results": {"notes": ["Every transition is moved up by 1.34 eV, which makes the least direct gap 2.98 eV, as in HSE06. The band gap in HSE06 is 2.90 eV, and without phonons nothing is absorbed between the two.", "The transition across r²SCAN's least direct gap is forbidden or nearly so: its Kane energy 2|p|²/m is under 0.01 eV. No transition at that point up to 3.0 eV higher has a mean Kane energy of 1 eV.", "Some polarisation reaches 1 per μm at 3.00 eV, and at 3.13 eV all of them do, a spread of 0.13 eV. The first polarisation lies nearly perpendicular to the bc plane and the last nearly perpendicular to the ab plane, 84° apart.", "Up to 10 eV, the mean ε₂, smoothed by 0.1 eV, has 5 peaks, of which the lowest in energy and the most prominent are 2.9 at 3.3 eV, 4.3 at 4.4 eV, 5.5 at 7.4 eV and 3.9 at 8.1 eV.", "Sunlight (AM1.5G) offers 2.4 mA/cm² above the band gap of 2.90 eV, of which a film 500 nm thick on a mirror, with no reflection at its front, absorbs 1.7 by direct transitions. With only the radiative loss of a perfect absorber with that gap, a film's efficiency would be 4.0%.", "The remaining notes are on the crystal's structure and ground state.", "Without a U, the gap in r²SCAN of a compound with moments on an open d shell can be several times too narrow.", "The ground state leaves out spin–orbit coupling, which is strong on Ru, and can change or remove the moments, and with them the order and any gap."]}, "run_times": {"this_property": ["HSE06 single point with band energies (24 atoms, 36 k-points, bands at 7 k-points, spin-polarised): 73 s on 16 vCPUs (Intel Xeon).", "r²SCAN single point with independent-particle optics (24 atoms, 144 k-points, 170 bands, k·p interpolation between the k-points, spin-polarised): 1.7 min on 16 vCPUs (Intel Xeon).", "r²SCAN single point with independent-particle optics (24 atoms, 144 k-points, 1 k-point for the optics, 43 empty bands, spin-polarised): 32 s on 16 vCPUs (Intel Xeon).", "Together these used 55 vCPU-minutes."]}}